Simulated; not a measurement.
{"formula": "Ba2Hf3O8", "space_group": "C2/m", "property": "point defect", "of": {"defect": "interstitial H"}, "method": {"name": "DD-RSH-CAM supercell at one k-point, with the atoms held where r²SCAN left them after a search in PBEsol, and corrected for its size", "program": "VASP 6.6.1, with our DFT code for the band gap and the permittivities, and pydefect 0.10.1 for the correction", "known_error": "Hydrogen's levels were 0.13 eV from measured ones on average in eight semiconductors, though in wide gaps it came out deep where a shallow state is also seen."}, "notes": ["Charges from +1 to −1 were calculated, in a supercell of 65 atoms whose images lie 10.2 Å apart. There, at one mean-value k-point, away from Γ, VASP relaxed eleven defect structures with PBEsol, and then, with r²SCAN, the best at each charge that the defect held. A relaxation stops, often at its first step in the second functional, once it is predicted to gain under 4 meV more in the first or 8 meV in the second, and that gain is counted. One that runs out of steps may have up to 50 meV left. The size correction (after Kumagai and Oba) uses a static permittivity of 11.3 to 19.7 by axis.", "VASP then ran DD-RSH-CAM on four of the defect's structures and on the perfect cell, with the atoms held. Those are the states that were stable in r²SCAN or might become so, and the hybrid hasn't tested any other charge. The valence-band top is the perfect cell's highest level, moved by r²SCAN's step from its k-point to the true top, and the gap of 7.3 eV is DD-RSH-CAM's by our DFT code. These values leave out spin–orbit coupling, which hardly changes the ground state's gap. DD-RSH-CAM's share of exact exchange falls from 100% at short range to 28% at long range, which is the inverse of the crystal's electronic permittivity, and is half way between at 0.3 Å. Where a band edge is made of d levels whose shell isn't full, DD-RSH-CAM's gap can be far too wide: by 1 to 3 eV in the monoxides from MnO to NiO (Liu et al., 2020, J. Phys.: Condens. Matter 32, 015502). In our tests it is 0.7 eV too wide in TiO₂, whose shell is empty, and in LiCoO₂, whose cobalt has no moment, it is 6.5 eV where HSE06 gives 4.2.", "Only its likeliest places were calculated, so a lower one may have been missed. Only the nearest neighbours are listed, so longer bonds may be left out.", "The remaining notes are on the crystal's structure and ground state.", "The gap in r²SCAN is typically 20 to 30% too narrow, by our tests."], "structure": {"cell": {"a": 12.556, "b": 6.561, "c": 5.521, "beta": 110.33}, "sites": [["Ba", "4i", 0.2811, 0, 0.8343], ["Hf", "2a", 0, 0, 0], ["Hf", "4h", 0, 0.2616, 0.5], ["O", "4i", 0.0907, 0, 0.402], ["O", "4i", 0.3995, 0, 0.5268], ["O", "8j", 0.0947, 0.2153, 0.8855]], "relaxed_in": "r²SCAN", "starting_structure": "a calculated one from the Alexandria database"}, "values": {"host_band_gap_eV": 7.26, "stable_charges": [1, -1], "transition_levels": [{"charges": "+1/-1", "above_valence_band_eV": 5.05, "below_conduction_band_eV": 2.21}]}, "ground_state": {"method": "r²SCAN", "program": "our DFT code", "energy_above_hull_meV_per_atom": 104, "magnetic_order": "none"}, "notes_on_the_results": {"notes": ["As the Fermi level rises through the gap, the defect's charge goes from +1 to −1. (+1/−1) lies 5.05 eV above the valence-band top and 2.21 eV below the conduction-band bottom. It takes more than one electron at once (negative U), and there the charge 0 lies 1.38 eV higher.", "Counting from the valence-band top, the study from r²SCAN's energies, in HSE06's gap of 5.7 eV, has (+1/−1) at 3.78 eV. That puts (+1/−1) 1.92 eV below HSE06's conduction-band bottom.", "At a charge of +1, it has 1 O at 0.97 Å. At a charge of −1, it has 2 Hf at 1.95 to 2.23 Å, 1 O at 2.25 Å and 1 Ba at 2.67 Å, and one O atom has moved 1.1 Å away from it."]}, "run_times": {"this_property": ["Our DFT code, r²SCAN DFPT permittivity and Born charges with their ground state (13 atoms, 48 k-points, further k-points of its own for the field's response): 50 s on 4 vCPUs (Intel Xeon Platinum 8488C).", "Our DFT code, RPA@r²SCAN dielectric matrix at one q-point with its ground state (13 atoms, 4 k-points, 890 empty bands, 150 eV screening cutoff): 35 s on 16 vCPUs (Intel Xeon).", "Our DFT code, DD-RSH-CAM single point (13 atoms, 30 k-points): 53 s on 16 vCPUs (Intel Xeon).", "Our DFT code, DD-RSH-CAM's screened stand-in single point with band energies (13 atoms, 30 k-points, bands at 5 k-points): 2.1 min on 16 vCPUs (Intel Xeon).", "Our DFT code, r²SCAN single point (13 atoms, 48 k-points): 9 s on 4 vCPUs (Intel Xeon Platinum 8375C).", "Our DFT code, HSE06 single point with band energies (13 atoms, 30 k-points, bands at 5 k-points): 1.7 min on 16 vCPUs (Intel Xeon).", "Our DFT code, r²SCAN single point with band energies (13 atoms, 100 k-points, bands at 4 k-points): 18 s on 4 vCPUs (Intel Xeon).", "Our DFT code, r²SCAN DFPT Γ-point phonons, permittivity and Born charges with their ground state (13 atoms, 48 k-points, further k-points of its own for the field's response): 4 s on one H100 GPU.", "pydefect, finite-size charge corrections, 17 runs: 2 to 3 s each on 4 vCPUs (Intel Xeon), summing to 37 s.", "Its runs, timed or not, include those on the perfect crystal, and the semilocal search for the defect's structures."]}}